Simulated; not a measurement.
{"material": "amorphous SiO₂/largely crystalline HfO₂ with an oxide layer of 50% Mg and 50% Sc", "family": "dipole layers between amorphous silica and largely crystalline hafnia", "design": {"dopant": "Sc", "codopant": "Mg", "share": 50}, "added_cations_1e14_per_cm2": {"Mg": 3.63, "Sc": 3.63}, "method": "Learned potentials made this structure. NEP89 quenched the two films, and PET-MAD relaxed them, and then, with every mass set to 25 u, melted the middle of the stack at 5000 K, held it at 3200 K for 4.5 ps, cooled it to 1400 K in 9 ps and then to 100 K, and relaxed it. r²SCAN at 500 eV (PAW, Γ point, dipole correction) then relaxed it for up to 12 steps, towards 0.12 eV/Å. Atoms tagged 0 stayed where the potentials put them, and those tagged 2 moved as one body. The undoped stacks' and crystalline oxides' values were calculated beforehand in the DFT code, with the same PAW files. A threshold shift is the vacuum step of a blank, which is the same stack with a layer of HfO₂, less this stack's.", "check_against_measurements": "This method missed its check: for six elements, differences between mean shifts were 0.32 V off, where 0.25 was allowed and predicting no change gives 0.44. That supports a large change's direction, and not its size. The other quantities are unchecked. Measured with Sc alone, in other stacks: −0.05 V for a whole film of its oxide, with fixed charge taken out (Adachi et al., ECS Transactions 11(4), 157, 2007).", "limits": "There is no silicon channel, gate metal or fixed charge, and the layer was put at the interface by hand. The potentials have no explicit long-range electrostatics. PET-MAD's energies favour large dipoles more than r²SCAN's do, so it probably exaggerates differences between layers. The slab's free faces can set its gap. The melt's height is fixed by an assumed volume for each oxide, which the added thickness mostly repeats.", "note": "This is one small glass. Its step scatters from glass to glass by 0.6 to 1.2 V, depending on the layer, so only the mean of many is a prediction. A state's shares are as the DFT code divides it among the atoms, and another division would give other shares.", "zero_of_the_shifts": "The blank only adds HfO₂ to HfO₂, which should shift nothing, yet its vacuum step lies 0.26 ± 0.05 V from that of the stack with no layer, for an unknown cause. So the zero of these shifts is unsure by about that much, and those from the blank were mostly more negative than the measured ones.", "threshold_shift_of_all_cells_V": {"mean": -0.277, "standard_error": 0.072, "cells": 128, "mean_from_the_stack_with_no_layer": -0.012}, "r2SCAN": {"vacuum_step_hafnia_less_silica_eV": -2.236, "slab_gap_eV": 3.869, "highest_filled_state_shares": {"Si": 0.02, "O": 0.95, "Hf": 0.01, "Sc": 0.02, "Mg": 0.01}, "lowest_empty_state_shares": {"Si": 0.0, "O": 0.42, "Hf": 0.57, "Sc": 0.01, "Mg": 0.0}, "threshold_shift_V": 0.153, "largest_force_left_eV_per_angstrom": 0.108, "dopants": {"Mg": {"effective_coordination_number": 4.2, "oxygen_bond_angstrom": 2.009, "share_of_its_oxygens_on_Si": 0.6, "share_of_its_oxygens_on_Hf": 0.6}, "Sc": {"effective_coordination_number": 4.4, "oxygen_bond_angstrom": 2.038, "share_of_its_oxygens_on_Si": 0.25, "share_of_its_oxygens_on_Hf": 0.69}}, "Si_O_Si_bridges": 40, "oxygens_on_one_Si": 16, "O_O_bonds": 0}, "structure_from_the_learned_potentials": {"cell_angstrom": [10.5, 10.5, 28.0], "elements": "Si Si Si O O Si O Si O O O O O Si O Si O Si O O O Si O O Si O O O O O Si Si Si O Si Si O Si O O O O Si O Si O O O O O Si Si O O O Si Si O O O Si O O Si O O O O O O O O Hf O O O Hf O O O O O O O O O O O Hf Hf O O O O Hf O Hf Hf Hf Hf Hf O O O O Hf O Hf O Hf Hf O O O O Hf O O Hf O Hf Hf Hf O O Hf Hf O Hf Hf O O O O Hf O O O O O O O O O O Sc Mg O O Sc O Sc Mg O O Sc O O Mg O O Mg", "tags": "100000100111101010100010000011111100110000011010001111111110111101101000122212212212222111111221112121211212122211211122211221112212212111221221111111111111111111", "positions_angstrom": [[7.142, 8.77, 15.413], [4.351, 6.326, 8.664], [2.448, 8.462, 7.815], [2.838, 4.144, 5.975], [7.627, 9.33, 5.117], [5.653, 1.527, 7.564], [5.188, 0.717, 8.873], [7.677, 0.293, 5.811], [6.146, 0.677, 6.245], [0.187, 5.276, 12.697], [8.548, 7.497, 12.551], [3.99, 6.512, 10.235], [8.131, 7.443, 15.562], [7.079, 5.138, 5.917], [4.879, 9.016, 10.355], [1.261, 4.443, 6.224], [2.635, 4.125, 10.071], [0.442, 7.311, 6.165], [3.9, 7.941, 12.518], [1.574, 8.473, 6.431], [0.241, 3.421, 5.423], [9.214, 2.897, 5.74], [8.428, 5.202, 11.499], [8.537, 1.519, 5.081], [8.112, 7.9, 5.747], [5.745, 7.101, 8.505], [7.882, 7.853, 7.368], [10.353, 6.924, 7.616], [10.483, 4.005, 10.249], [8.663, 10.405, 11.908], [10.477, 7.687, 9.156], [9.494, 10.398, 10.513], [7.75, 6.696, 11.404], [10.494, 6.569, 10.338], [7.291, 6.694, 8.357], [4.309, 4.074, 6.653], [6.153, 6.933, 11.673], [4.951, 2.206, 13.337], [3.362, 9.729, 8.163], [4.557, 2.524, 6.966], [8.149, 4.062, 5.356], [8.451, 0.153, 7.229], [8.473, 1.536, 8.098], [9.558, 8.969, 9.677], [4.136, 10.195, 9.506], [7.405, 5.312, 7.509], [1.453, 8.354, 9.085], [3.285, 7.091, 7.729], [7.002, 2.208, 8.167], [9.685, 7.836, 5.313], [4.738, 7.6, 11.171], [10.07, 5.236, 11.208], [7.938, 6.914, 9.792], [4.454, 2.834, 11.91], [0.57, 2.002, 14.103], [1.362, 0.667, 14.428], [1.718, 1.246, 10.607], [8.969, 1.108, 9.563], [0.535, 0.222, 10.95], [4.376, 4.826, 8.088], [3.014, 3.607, 11.611], [7.868, 9.783, 14.446], [1.925, 2.383, 11.744], [1.256, 3.674, 9.282], [0.984, 4.418, 7.844], [1.374, 2.042, 9.201], [3.101, 0.412, 10.493], [9.368, 2.627, 7.338], [9.971, 9.697, 17.24], [7.318, 6.586, 5.183], [1.026, 5.926, 5.587], [5.529, 4.662, 5.728], [3.697, 7.735, 16.956], [3.734, 6.332, 21.097], [6.221, 1.085, 22.856], [3.734, 9.831, 21.099], [6.155, 2.753, 18.637], [6.263, 6.332, 20.899], [1.016, 6.328, 20.92], [5.229, 4.514, 19.245], [6.22, 4.583, 22.853], [3.421, 1.078, 22.917], [1.989, 8.618, 17.818], [8.661, 8.079, 22.919], [0.975, 4.578, 22.876], [6.221, 8.088, 22.849], [8.99, 2.825, 21.105], [7.913, 6.71, 18.634], [5.993, 9.941, 18.646], [4.009, 9.468, 13.765], [4.512, 9.828, 17.263], [0.323, 4.621, 19.156], [5.549, 4.609, 15.325], [6.263, 9.839, 20.895], [2.272, 6.329, 22.5], [2.176, 0.915, 18.793], [1.103, 6.425, 18.714], [8.935, 7.834, 17.463], [10.108, 1.076, 21.4], [0.813, 9.891, 18.827], [7.514, 9.83, 22.484], [0.08, 6.843, 17.006], [1.017, 9.83, 20.919], [6.505, 2.634, 13.671], [2.934, 6.224, 18.099], [2.272, 2.827, 22.499], [7.417, 3.688, 17.491], [10.105, 4.576, 21.402], [5.158, 8.085, 19.244], [7.513, 6.329, 22.486], [2.272, 9.829, 22.5], [8.99, 9.827, 21.103], [5.517, 6.85, 16.961], [2.929, 8.648, 15.285], [6.265, 2.828, 20.897], [1.002, 2.745, 18.688], [3.478, 6.177, 15.393], [0.448, 7.32, 14.344], [7.513, 2.826, 22.486], [3.421, 8.079, 22.916], [4.852, 4.581, 21.38], [7.236, 3.534, 15.46], [3.585, 4.072, 15.843], [1.018, 2.823, 20.917], [3.736, 2.83, 21.101], [6.039, 6.287, 18.765], [3.484, 1.141, 17.305], [5.657, 8.422, 14.827], [4.851, 8.083, 21.378], [4.853, 1.081, 21.38], [4.881, 1.064, 19.213], [0.976, 8.08, 22.877], [8.659, 4.576, 22.917], [7.342, 1.006, 18.479], [10.106, 8.079, 21.402], [5.004, 2.49, 16.977], [10.184, 1.106, 19.24], [10.31, 8.061, 19.304], [0.977, 1.08, 22.877], [8.663, 1.075, 22.918], [2.598, 3.128, 17.483], [8.991, 6.328, 21.107], [3.42, 4.58, 22.915], [8.303, 1.799, 15.478], [8.787, 4.578, 14.869], [1.861, 5.885, 13.843], [9.368, 9.152, 13.279], [2.967, 4.845, 12.614], [5.227, 0.556, 13.348], [10.437, 3.381, 15.241], [3.878, 2.632, 14.495], [8.929, 1.093, 17.211], [9.321, 6.253, 13.962], [1.638, 4.425, 15.223], [0.235, 9.978, 14.496], [0.938, 8.585, 15.729], [7.223, 9.234, 17.04], [2.109, 0.691, 15.923], [5.4, 6.457, 14.998], [2.492, 0.133, 13.395], [10.325, 2.578, 17.109], [7.527, 0.905, 13.475]]}, "structure_after_r2SCAN": {"cell_angstrom": [10.5, 10.5, 28.0], "elements": "Si Si Si O O Si O Si O O O O O Si O Si O Si O O O Si O O Si O O O O O Si Si Si O Si Si O Si O O O O Si O Si O O O O O Si Si O O O Si Si O O O Si O O Si O O O O O O O O Hf O O O Hf O O O O O O O O O O O Hf Hf O O O O Hf O Hf Hf Hf Hf Hf O O O O Hf O Hf O Hf Hf O O O O Hf O O Hf O Hf Hf Hf O O Hf Hf O Hf Hf O O O O Hf O O O O O O O O O O Sc Mg O O Sc O Sc Mg O O Sc O O Mg O O Mg", "tags": "100000100111101010100010000011111100110000011010001111111110111101101000122212212212222111111221112121211212122211211122211221112212212111221221111111111111111111", "positions_angstrom": [[7.058, 8.664, 15.18], [4.351, 6.326, 8.664], [2.448, 8.462, 7.815], [2.838, 4.144, 5.975], [7.627, 9.33, 5.117], [5.653, 1.527, 7.564], [5.233, 0.671, 8.865], [7.677, 0.293, 5.811], [6.146, 0.677, 6.245], [0.116, 5.145, 12.624], [8.501, 7.443, 12.467], [3.96, 6.467, 10.219], [8.047, 7.339, 15.3], [7.079, 5.138, 5.917], [4.867, 8.981, 10.361], [1.261, 4.443, 6.224], [2.576, 4.154, 10.012], [0.442, 7.311, 6.165], [3.819, 7.839, 12.463], [1.574, 8.473, 6.431], [0.241, 3.421, 5.423], [9.214, 2.897, 5.74], [8.36, 5.133, 11.42], [8.537, 1.519, 5.081], [8.112, 7.9, 5.747], [5.745, 7.101, 8.505], [7.882, 7.853, 7.368], [10.353, 6.924, 7.616], [10.413, 3.928, 10.18], [8.645, 10.38, 11.813], [10.494, 7.655, 9.148], [9.52, 10.384, 10.453], [7.694, 6.63, 11.359], [10.471, 6.51, 10.309], [7.291, 6.694, 8.357], [4.309, 4.074, 6.653], [6.1, 6.854, 11.664], [4.913, 2.14, 13.099], [3.362, 9.729, 8.163], [4.557, 2.524, 6.966], [8.149, 4.062, 5.356], [8.451, 0.153, 7.229], [8.473, 1.536, 8.098], [9.581, 8.946, 9.643], [4.155, 10.177, 9.494], [7.405, 5.312, 7.509], [1.474, 8.315, 9.1], [3.285, 7.091, 7.729], [7.002, 2.208, 8.167], [9.685, 7.836, 5.313], [4.705, 7.551, 11.144], [10.005, 5.159, 11.133], [7.928, 6.926, 9.783], [4.463, 2.815, 11.68], [0.443, 1.928, 13.818], [1.259, 0.618, 14.169], [1.734, 1.228, 10.566], [9.008, 1.116, 9.541], [0.553, 0.2, 10.906], [4.376, 4.826, 8.088], [3.019, 3.603, 11.503], [7.806, 9.73, 14.297], [1.931, 2.389, 11.679], [1.219, 3.636, 9.247], [0.984, 4.418, 7.844], [1.393, 2.011, 9.153], [3.127, 0.412, 10.466], [9.368, 2.627, 7.338], [9.866, 9.582, 16.938], [7.318, 6.586, 5.183], [1.026, 5.926, 5.587], [5.529, 4.662, 5.728], [3.608, 7.623, 16.705], [3.572, 6.217, 20.772], [6.06, 0.971, 22.531], [3.572, 9.717, 20.773], [6.04, 2.659, 18.335], [6.102, 6.218, 20.574], [0.855, 6.213, 20.595], [5.073, 4.402, 18.935], [6.059, 4.469, 22.528], [3.26, 0.964, 22.592], [1.87, 8.487, 17.577], [8.499, 7.965, 22.594], [0.814, 4.464, 22.551], [6.059, 7.974, 22.524], [8.829, 2.71, 20.78], [7.805, 6.549, 18.337], [5.859, 9.837, 18.337], [3.92, 9.451, 13.592], [4.414, 9.758, 16.954], [0.178, 4.505, 18.834], [5.43, 4.558, 15.005], [6.101, 9.724, 20.57], [2.111, 6.214, 22.174], [2.034, 0.81, 18.484], [0.976, 6.308, 18.399], [8.831, 7.702, 17.207], [9.947, 0.962, 21.074], [0.684, 9.793, 18.52], [7.352, 9.716, 22.159], [-0.038, 6.715, 16.706], [0.856, 9.716, 20.594], [6.451, 2.588, 13.428], [2.804, 6.094, 17.815], [2.111, 2.713, 22.174], [7.288, 3.673, 17.254], [9.944, 4.462, 21.077], [5.003, 7.961, 18.907], [7.352, 6.215, 22.161], [2.111, 9.715, 22.175], [8.828, 9.713, 20.778], [5.416, 6.718, 16.644], [2.839, 8.607, 15.08], [6.104, 2.714, 20.572], [0.871, 2.638, 18.353], [3.354, 6.13, 15.158], [0.391, 7.313, 14.096], [7.352, 2.712, 22.16], [3.259, 7.964, 22.591], [4.69, 4.467, 21.055], [7.121, 3.497, 15.218], [3.483, 3.995, 15.559], [0.856, 2.709, 20.592], [3.575, 2.716, 20.776], [5.931, 6.153, 18.437], [3.384, 1.076, 17.032], [5.578, 8.363, 14.582], [4.689, 7.968, 21.053], [4.692, 0.967, 21.054], [4.742, 0.971, 18.908], [0.815, 7.966, 22.552], [8.498, 4.462, 22.592], [7.201, 0.907, 18.133], [9.945, 7.965, 21.076], [4.91, 2.419, 16.684], [10.032, 0.999, 18.918], [10.145, 7.957, 18.992], [0.816, 0.966, 22.551], [8.502, 0.961, 22.593], [2.503, 3.036, 17.217], [8.829, 6.214, 20.782], [3.258, 4.466, 22.589], [8.174, 1.757, 15.206], [8.672, 4.536, 14.676], [1.802, 5.876, 13.644], [9.311, 9.086, 13.133], [3.027, 4.816, 12.54], [5.171, 0.497, 13.124], [10.339, 3.348, 14.916], [3.805, 2.53, 14.24], [8.824, 0.978, 16.881], [9.257, 6.223, 13.869], [1.551, 4.362, 14.99], [0.148, 9.933, 14.292], [0.854, 8.539, 15.509], [7.116, 9.074, 16.818], [2.016, 0.638, 15.653], [5.243, 6.394, 14.607], [2.396, 0.07, 13.156], [10.239, 2.454, 16.764], [7.508, 0.856, 13.297]]}, "run_times": ["melt and quench of 2 cells with the learned potential PET-MAD, 64 runs (162 atoms): 2,001 to 4,975 s each on 4 vCPUs (AMD EPYC, Intel Xeon).", "r²SCAN relaxation, 128 runs (162 atoms): 108 to 693 s each on 16 vCPUs (AMD EPYC, Intel Xeon).", "HSE06 single point, 4 runs (162 atoms): 415 to 692 s each on 16 vCPUs (AMD EPYC)."]}